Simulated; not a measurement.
{"formula": "Co2RhPt3", "space_group": "Cmmm", "property": "orbital make-up of the electronic states", "method": {"name": "r²SCAN, with Löwdin's projections of the states", "program": "our DFT code", "known_error": "In our tests on 61 crystals, our DFT code and VASP agreed within 0.05 eV on a centre and 1 point on a share nine times in ten, but another choice of orbitals often changes a share by 10 to 60% of itself, and typically moves a centre by 0.1 eV, or by 0.3 for an early metal's d and 0.7 for a metal's p."}, "notes": ["Our DFT code projects the states on free atoms' orbitals, made orthogonal by Löwdin's method, and our own script averages over energy, so counts and shares are approximate.", "A shell's centre is the mean energy of the middle 80% of its filled states, over all its element's atoms, and its marks are the means around their 10% and 90% points. Its count includes its share of the bonds, so a formally empty shell has one too.", "Energies are from the Fermi level, and states are counted down to −12 eV. A shell may have gaps between its marks, so its centre is a mean and needn't be a level. Weight in a distant band can pull a mark far out, and the centre too.", "Densities of states are of both spins, and are converged to about 5%, except beside narrow peaks and in dips. Those at the Fermi level are averaged over about 0.1 eV, so beside a steep edge they take in its tail.", "The rest of the states lies in shells that aren't named, such as most elements' outer s, or in no orbital, as between the atoms. Most metals' empty p shells aren't projected on, so their neighbours' counts and shares take in part of that weight.", "These states are calculated without spin–orbit coupling, which would split Pt 5d.", "The remaining notes are on the crystal's structure and ground state.", "r²SCAN puts the magnetic metals Cr, Fe and Co too low in energy beside many of their compounds, so one that has been made can seem unstable, most of all where that element is among its competing phases.", "The magnetic orders were compared without spin–orbit coupling, which is strong on Rh, and can change which is lowest.", "r²SCAN can give a metal moments that are too large, or that the real one lacks, and can choose the wrong order."], "structure": {"cell": {"a": 3.811, "b": 11.386, "c": 7.655}, "sites": [["Co", "2a", 0, 0, 0], ["Co", "2d", 0, 0, 0.5], ["Co", "4i", 0, 0.3318, 0], ["Rh", "4j", 0, 0.3353, 0.5], ["Pt", "4l", 0, 0.5, 0.2412], ["Pt", "8n", 0, 0.1657, 0.2409]], "relaxed_in": "r²SCAN", "starting_structure": "a calculated one from the Alexandria database"}, "values": {"filled_shells": {"Co 3d": {"electrons_per_atom": 7.6, "centre_eV": -2.82, "lower_mark_eV": -5.2, "upper_mark_eV": -0.7}, "Rh 4d": {"electrons_per_atom": 8.2, "centre_eV": -2.72, "lower_mark_eV": -5.7, "upper_mark_eV": -0.5}, "Pt 5d": {"electrons_per_atom": 9.0, "centre_eV": -3.75, "lower_mark_eV": -6.1, "upper_mark_eV": -1.1}}, "states_at_the_fermi_level_per_eV_per_atom": 0.67, "mean_states_per_eV_per_atom_in_ranges_from_the_fermi_level": {"−1.5 to 0 eV": 1.21, "−0.3 to 0 eV": 0.82, "0 to 0.3 eV": 0.69, "0 to 1.5 eV": 0.88}, "shares_at_the_fermi_level_percent": {"Co 3d": 39, "Pt 5d": 28, "Rh 4d": 23, "the rest": 10}, "states_at_the_fermi_level_per_eV_per_atom_of_its_element": {"Co 3d": 0.79, "Rh 4d": 0.91, "Pt 5d": 0.37}}, "ground_state": {"method": "r²SCAN", "program": "our DFT code", "energy_above_hull_meV_per_atom": 11, "magnetic_order": "ferromagnetic"}, "notes_on_the_results": {"notes": ["Within 1.5 eV of the Fermi level the density of states, per eV and atom and averaged over about 0.1 eV, is highest (1.47) at the lower end of that range. Within 1.5 eV of the Fermi level it is lowest (0.42) at the upper end of that range."]}, "run_times": {"this_property": ["Our DFT code, r²SCAN single point with density of states (12 atoms, 500 k-points, 2,916-point k-mesh for the density of states, spin-polarised): 1.9 min on 16 vCPUs (AMD EPYC)."]}}